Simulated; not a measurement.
{"title": "PH₃(g) → PH₂* + H*, at the two atoms of one dimer (bare Si and bare Si) on Si(001)-2×1, with one Ga atom in the nearest like top site that isn't bonded to the site", "sort": "dissociative adsorption", "process": "epitaxy on Si from the vapour, or its doping, pretreatment or contamination", "equation": "PH₃(g) → PH₂* + H*", "surface": "Si(001)-2×1, with one Ga atom in the nearest like top site that isn't bonded to the site: rows of dimers, eight to a cell. It is clean. The site is the two atoms of one dimer (Si and Si), which are bare. In the equation, * marks a group on the surface.", "molecules": ["phosphine"], "series": [{"series": "dissociative adsorption, as a guest atom changes (reaction: PH₃(g) → PH₂* + H*; crystal: Si; face: (001)-2×1; cover of the other sites: none; at the two atoms of one dimer (bare Si and bare Si))", "what_changes": "a guest atom", "here": "with one Ga atom in the nearest like top site that isn't bonded to the site"}, {"series": "dissociative adsorption, as the reaction changes (crystal: Si; face: (001)-2×1; cover of the other sites: none; a guest atom: with one Ga atom in the nearest like top site that isn't bonded to the site; at the two atoms of one dimer (bare Si and bare Si))", "what_changes": "the reaction", "here": "PH₃(g) → PH₂* + H*"}], "method": {"slab": "The slab has 7 atomic layers, and was built at the bulk's r²SCAN+rVV10 lattice constants. Its lowest two layers are held, as is the underside's ending of H. The top's reconstruction and cover were chosen, and weren't tested against others. For this record DFT relaxed all but the 64 held atoms of the slab's 144 (GaSi₁₁₁H₃₂), in a periodic cell of 15.37 by 15.37 Å at 90° (2.36 nm²) that is 25 Å high.", "dft": "Plane-wave PAW DFT in our DFT code, with a cutoff of 510 eV (around which the plane waves fade out), the single k-point (0.25, 0.25), Gaussian smearing of 0.02 eV and a dipole correction. Each gas is one molecule in a box, at the same cutoff. Structures were converged on r²SCAN+rVV10's own forces, to 0.03 eV/Å unless a doubt says otherwise, by our optimiser, in which a learned potential only chooses the next point. Each energy is then a single point with a search for lower electronic states, magnetic ones included. The values in HSE06-D3(BJ), rev-vdW-DF2 and RPBE are such single points on r²SCAN+rVV10's structures, and not those methods' own minima or saddles. RPBE has no dispersion term, so can put a state that dispersion binds, as it does a large adsorbed molecule, far too high.", "search": "Paths were searched with the potential PET-MAD (PET-MAD-S 1.6, learned from r²SCAN without spin), with D3(BJ) added. From 2 choices of reacting atoms it relaxed 213 poses with the bonds half made, tried to climb from 23 of them to saddles, and drove the bonds from 20 other starts, and found 36 paths, repeats included. Some of those tries were on this slab with its other bare atoms of group IV capped by H, since the potential can let them catch the fragments. A saddle from there was only a first guess on the bare slab. 3 of the lowest paths were then tried in DFT. The record gives one that runs downhill from the gas if there is one, and otherwise the lowest, preferring those without side reactions. Each saddle has a negative curvature in DFT, and was followed down on both sides. A lower path, or another reaction altogether, may exist. Any barrier between the gas and the path's start wasn't searched for in DFT.", "zero_point_terms": "They are harmonic, from the vibrations of 10 atoms at and around the reacting bonds, with all the others held. Each is for r²SCAN+rVV10's own states, and needn't suit a method whose value is between others. ", "warnings": "The optimiser's points go through the program's interface for dynamics, which can warn of a trajectory's energy whenever the search jumps to an unrelated structure. A real change of electronic state at a given structure shows against its single point, and is then listed as a doubt."}, "known_errors": ["This sort of step missed our check against measurements. Against 3 measured activation energies of hydrides' and HCl's sticking on Si(001) and Ge(001), with zero-point terms added and the lowest of our mechanisms for each, r²SCAN+rVV10 was off by 0.33 eV on average (98% of their mean size), and too low in each. On the same structures the error was 0.26 eV (77%) in HSE06-D3(BJ), 0.21 eV (62%) in rev-vdW-DF2, 0.19 eV (57%) in RPBE. An apparent activation energy of sticking is only a rough measure of the saddle's energy from the gas.", "In 94 random steps of this kind, a second search with two to four times the tries found a path more than 0.1 eV lower, or one with no barrier, in 6, where barriers averaged 1.0 eV. Six slower ones hadn't ended, and neither search can find a mechanism that wasn't among its routes.", "On our structures, mostly of non-metals, VASP's single points repeated 133 of r²SCAN+rVV10's barriers to 0.008 eV on average (1% of their mean size), and 159 reaction energies to 0.012 eV (1%). A finer k-mesh moved such values by under 0.01 eV on average (under 1%), and by 0.17 eV at most.", "Energies are electronic ones, extrapolated to no smearing, with no zero-point, thermal or entropy terms and no spin–orbit coupling. They hold for this slab and coverage, and the slab's size wasn't varied for this case."], "doubts": ["Some of these results are doubtful; see the notes after them."], "reacting_bonds": {"site_and_mechanism": "PH₂ goes to a surface Si atom and H to the other", "bonds_to_form": ["P145–Si11", "H146–Si12"], "bonds_to_break": ["P145–H146"]}, "outcome": "One saddle was found on the path.", "values": [{"quantity": "barrier", "definition": "The energy of the saddle less that of the adsorbed complex. The path itself starts 0.14 eV above the latter, and no barrier between those two was calculated.", "eV": {"r²SCAN+rVV10": 0.8, "HSE06-D3(BJ)": 0.87, "rev-vdW-DF2": 0.77, "RPBE": 0.73}, "agreement": "The slab's 3 methods with dispersion span 0.10 eV, or 12% of r²SCAN+rVV10's value.", "zero_point_term_to_add_eV": {"r²SCAN+rVV10": -0.09}}, {"quantity": "saddle's energy from the gas", "definition": "The energy of the saddle less that of the reactants apart. It's negative where the saddle lies below the gas's level.", "eV": {"r²SCAN+rVV10": -0.5, "HSE06-D3(BJ)": -0.56, "rev-vdW-DF2": -0.37, "RPBE": 0.02}, "agreement": "The slab's 3 methods with dispersion agree on the sign, and span 0.19 eV, or 38% of r²SCAN+rVV10's value.", "zero_point_term_to_add_eV": {"r²SCAN+rVV10": 0.0}}, {"quantity": "reverse barrier", "definition": "The energy of the saddle less that of the path's end.", "eV": {"r²SCAN+rVV10": 1.86, "HSE06-D3(BJ)": 1.85, "rev-vdW-DF2": 1.76, "RPBE": 1.78}, "agreement": "The slab's 3 methods with dispersion span 0.10 eV, or 5% of r²SCAN+rVV10's value.", "zero_point_term_to_add_eV": {"r²SCAN+rVV10": -0.06}}, {"quantity": "adsorption energy", "definition": "The energy of the adsorbed complex less that of the reactants apart. It's negative where the gas binds, before it reacts. Only places near the reacting sites were searched.", "eV": {"r²SCAN+rVV10": -1.3, "HSE06-D3(BJ)": -1.43, "rev-vdW-DF2": -1.14, "RPBE": -0.71}, "agreement": "The slab's 3 methods with dispersion agree on the sign, and span 0.29 eV, or 22% of r²SCAN+rVV10's value. RPBE, without dispersion, has the same sign as r²SCAN+rVV10.", "zero_point_term_to_add_eV": {"r²SCAN+rVV10": 0.09}}, {"quantity": "reaction energy", "definition": "The energy of the path's end less that of the reactants apart. It's negative where the step releases energy. The product is the minimum in which this path ends, and may not be the lowest.", "eV": {"r²SCAN+rVV10": -2.37, "HSE06-D3(BJ)": -2.41, "rev-vdW-DF2": -2.13, "RPBE": -1.76}, "agreement": "The slab's 3 methods with dispersion agree on the sign, and span 0.28 eV, or 12% of r²SCAN+rVV10's value. RPBE, without dispersion, has the same sign as r²SCAN+rVV10.", "zero_point_term_to_add_eV": {"r²SCAN+rVV10": 0.06}}], "rate_constants": {"about": "log₁₀ of rates in s⁻¹ over one saddle at one site, by harmonic transition-state theory. Each takes its method's energies, and r²SCAN+rVV10's quantum vibrations of the atoms that the zero-point terms cover, with those under 50 cm⁻¹ raised to that. The spread is that of the methods with dispersion. It isn't the whole error, since tunnelling, other paths, anharmonic motion and the other atoms' entropy are left out. None is given where a barrier is too low for the theory, or from a molecule that the method binds by under 3kT. They haven't been checked against measurements, and aren't rates of growth or etching.", "tables": [{"of": "From the gas over the saddle. It's for a free site and an ideal gas at 1 Torr, and holds while adsorbed molecules mostly desorb again. None is given where they would mostly fill the site.", "rates": [{"celsius": 400, "log10_per_second": {"r²SCAN+rVV10": null, "HSE06-D3(BJ)": null, "rev-vdW-DF2": 4.6, "RPBE": 1.7}}, {"celsius": 600, "log10_per_second": {"r²SCAN+rVV10": null, "HSE06-D3(BJ)": null, "rev-vdW-DF2": 4.1, "RPBE": 1.9}}, {"celsius": 800, "log10_per_second": {"r²SCAN+rVV10": 4.5, "HSE06-D3(BJ)": null, "rev-vdW-DF2": 3.9, "RPBE": 2.0}}, {"celsius": 1000, "log10_per_second": {"r²SCAN+rVV10": 4.2, "HSE06-D3(BJ)": 4.5, "rev-vdW-DF2": 3.7, "RPBE": 2.2}, "spread_in_decades": 0.8}]}, {"of": "From the adsorbed complex over the saddle. The molecule can desorb instead, so this doesn't rank gases by how readily they react. ", "rates": [{"celsius": 400, "log10_per_second": {"r²SCAN+rVV10": 7.0, "HSE06-D3(BJ)": 6.4, "rev-vdW-DF2": 7.2, "RPBE": 7.5}, "spread_in_decades": 0.8}, {"celsius": 600, "log10_per_second": {"r²SCAN+rVV10": 8.2, "HSE06-D3(BJ)": 7.8, "rev-vdW-DF2": 8.4, "RPBE": 8.6}, "spread_in_decades": 0.6}, {"celsius": 800, "log10_per_second": {"r²SCAN+rVV10": 9.0, "HSE06-D3(BJ)": 8.7, "rev-vdW-DF2": 9.1, "RPBE": 9.3}, "spread_in_decades": 0.4}, {"celsius": 1000, "log10_per_second": {"r²SCAN+rVV10": 9.6, "HSE06-D3(BJ)": 9.3, "rev-vdW-DF2": 9.7, "RPBE": 9.8}, "spread_in_decades": 0.4}]}, {"of": "Backwards from the path's end over the saddle.", "rates": [{"celsius": 400, "log10_per_second": {"r²SCAN+rVV10": -0.8, "HSE06-D3(BJ)": -0.8, "rev-vdW-DF2": 0.0, "RPBE": -0.2}, "spread_in_decades": 0.8}, {"celsius": 600, "log10_per_second": {"r²SCAN+rVV10": 2.3, "HSE06-D3(BJ)": 2.4, "rev-vdW-DF2": 2.9, "RPBE": 2.8}, "spread_in_decades": 0.6}, {"celsius": 800, "log10_per_second": {"r²SCAN+rVV10": 4.3, "HSE06-D3(BJ)": 4.3, "rev-vdW-DF2": 4.8, "RPBE": 4.7}, "spread_in_decades": 0.5}, {"celsius": 1000, "log10_per_second": {"r²SCAN+rVV10": 5.6, "HSE06-D3(BJ)": 5.7, "rev-vdW-DF2": 6.1, "RPBE": 6.0}, "spread_in_decades": 0.5}]}]}, "notes": ["HSE06-D3(BJ)'s values are less sure, since the program warned of the surface before the step, the saddle, the path's end and the adsorbed complex (dispersion reference change)."], "states": {"about": "All of these are r²SCAN+rVV10's, unless a key names another method. An atom's number is its place in the cell, and a bonded neighbour is any atom within about 1.3 times the sum of the covalent radii, which at a saddle can be a mere contact. Energies count from the surface before the step, with any arriving gas far away. An imaginary wavenumber is from DFT's curvature along a direction that the optimiser's model gave, so its size is a lower limit. Stiff vibrations are the harmonic ones above 1300 cm⁻¹, of the atoms around the reacting bonds alone. Bader's charges are left out where their basins were doubtful, and on a slab with covalent bonds between like atoms, where their signs can mislead. Löwdin's are on another scale, and are too positive by the electrons that their orbitals miss, as their mean shows. Atoms' moments are Hirshfeld's. A slab's gap and edges are those of the whole thin slab at its k-points, surface states and underside included, so they aren't the material's own. Those points omit Γ, so they can overstate even the slab's gap, and serve only to compare states. Where a molecule has no bound empty level, its LUMO is a state of its box. The dipole is the whole cell's, and is positive where its positive end is on top.", "in_order": [{"state": "the surface before the step", "is": "a minimum", "bonded_neighbours_Å": {"Si11": "Si23 2.31, Si27 2.31, Si12 2.33", "Si12": "Si11 2.33, Si28 2.38, Si24 2.39"}, "loewdin_charges_e": {"Si11": 0.24, "Si12": -0.13, "mean of all atoms": 0.04}, "moments_muB": {"cell": 1.0, "Si8": 0.57}, "gap_eV": {"r²SCAN+rVV10": 0.56, "HSE06-D3(BJ)": 0.92}, "band_edges_from_the_vacuum_eV": {"r²SCAN+rVV10": {"highest_filled": -5.21, "lowest_empty": -4.65}, "HSE06-D3(BJ)": {"highest_filled": -5.36, "lowest_empty": -4.44}}, "dipole_e_Å": -0.23}, {"state": "the arriving gas", "is": "a molecule of PH₃", "lengths_Å": {"P145–H146": 1.42}, "stiff_vibrations_per_cm": [2395, 2403, 2405], "bonded_neighbours_Å": {"P145": "H146 1.42, H147 1.42, H148 1.42", "H146": "P145 1.42"}, "loewdin_charges_e": {"P145": 0.06, "H146": 0.04, "mean of all atoms": 0.05}, "homo_lumo_gap_eV": {"r²SCAN+rVV10": 6.77, "HSE06-D3(BJ)": 6.92}}, {"state": "the adsorbed complex", "is": "a minimum off the path, the lowest that was found with the gas whole, which may lie at another site", "energy_eV": -1.3, "lengths_Å": {"P145–H146": 1.41, "P145–Si9": 2.29, "P145–Si21": 3.64}, "stiff_vibrations_per_cm": [2375, 2457, 2470], "bonded_neighbours_Å": {"Si9": "P145 2.29, Si25 2.36, Si21 2.36, Si10 2.43", "Si21": "Si37 2.34, Si9 2.36, Si40 2.38, Si5 2.39", "P145": "H146 1.41, H148 1.41, H147 1.41, Si9 2.29", "H146": "P145 1.41"}, "loewdin_charges_e": {"Si9": 0.11, "Si21": 0.04, "P145": 0.47, "H146": 0.08, "mean of all atoms": 0.04}, "moments_muB": {"cell": 1.0, "Si8": 0.57}, "gap_eV": {"r²SCAN+rVV10": 0.69, "HSE06-D3(BJ)": 1.04}, "dipole_e_Å": 0.29, "other_bonds_since_the_reactants": "Si9–P145 formed"}, {"state": "the path's start", "is": "a minimum", "energy_eV": -1.16, "lengths_Å": {"P145–Si11": 2.29, "H146–Si12": 4.11, "P145–H146": 1.41}}, {"state": "the saddle", "is": "a saddle", "energy_eV": -0.5, "lengths_Å": {"P145–Si11": 2.28, "H146–Si12": 2.08, "P145–H146": 1.56}, "angles_deg": {"H146–P145–Si11": 87, "P145–H146–Si12": 115}, "imaginary_wavenumber_per_cm": 893, "stiff_vibrations_per_cm": [1554, 2295, 2455], "bonded_neighbours_Å": {"Si11": "P145 2.28, Si23 2.32, Si27 2.33, Si12 2.42", "Si12": "Si28 2.37, Si24 2.38, Si11 2.42", "P145": "H147 1.41, H148 1.43, H146 1.56, Si11 2.28", "H146": "P145 1.56"}, "loewdin_charges_e": {"Si11": 0.11, "Si12": -0.15, "P145": 0.3, "H146": 0.07, "mean of all atoms": 0.04}, "moments_muB": {"cell": 1.0, "Si8": 0.57}, "gap_eV": {"r²SCAN+rVV10": 0.54, "HSE06-D3(BJ)": 0.9}, "dipole_e_Å": 0.19}, {"state": "the path's end", "is": "a minimum", "energy_eV": -2.37, "lengths_Å": {"P145–Si11": 2.27, "H146–Si12": 1.49, "P145–H146": 3.74}, "stiff_vibrations_per_cm": [2161, 2346, 2363], "bonded_neighbours_Å": {"Si11": "P145 2.27, Si23 2.34, Si27 2.35, Si12 2.41", "Si12": "H146 1.49, Si28 2.35, Si24 2.36, Si11 2.41", "P145": "H147 1.42, H148 1.42, Si11 2.27", "H146": "Si12 1.49"}, "loewdin_charges_e": {"Si11": 0.15, "Si12": 0.16, "P145": 0.0, "H146": -0.04, "mean of all atoms": 0.04}, "moments_muB": {"cell": 1.0, "Si8": 0.58}, "gap_eV": {"r²SCAN+rVV10": 0.6, "HSE06-D3(BJ)": 0.97}, "dipole_e_Å": -0.18}]}, "structures": {"about": "Positions in Å of the reacting groups and the atoms that hold them, with the vacuum along +z. The slab is periodic in its plane, so two bonded atoms may be printed a cell apart. The minima and saddles are r²SCAN+rVV10's.", "the path's start": "Si11 8.61 7.75 14.77; Si12 10.96 7.69 15.32; Si23 7.74 5.82 13.77; Si24 11.45 5.86 13.84; Si27 7.83 9.72 13.75; Si28 11.42 9.48 13.81; P145 7.50 7.83 16.77; H146 7.76 8.96 17.56; H147 7.73 6.78 17.68; H148 6.09 7.84 16.68", "the saddle": "Si11 8.50 7.76 14.81; Si12 10.89 7.69 15.14; Si23 7.72 5.81 13.82; Si24 11.47 5.81 13.81; Si27 7.81 9.73 13.77; Si28 11.43 9.54 13.77; P145 8.52 7.99 17.08; H146 10.05 8.25 16.96; H147 8.60 6.70 17.63; H148 7.43 8.53 17.83", "the path's end": "Si11 8.39 7.74 15.01; Si12 10.79 7.69 14.99; Si23 7.74 5.85 13.79; Si24 11.46 5.77 13.78; Si27 7.82 9.67 13.79; Si28 11.43 9.59 13.74; P145 7.69 7.90 17.16; H146 11.34 7.73 16.38; H147 7.96 6.53 17.45; H148 6.32 7.64 16.84"}, "notes_on_the_results": {"doubts": ["In the adsorbed complex the molecule is bonded to Si9, outside the named site. So a value that counts from or to that complex isn't this site's own."]}, "run_times": ["relaxations with the learned potential PET-MAD and D3(BJ) (144 atoms): 64 s on 8 vCPUs (AMD EPYC).", "r²SCAN+rVV10 relaxation in our DFT code, with the learned potential PET-MAD choosing the steps, 8 runs (144 to 148 atoms): 328 to 850 s each on 16 vCPUs (AMD EPYC, Intel Xeon).", "r²SCAN+rVV10 single point in our DFT code, with a search for lower electronic states, 11 runs (144 to 148 atoms): 160 to 1,055 s each on 16 vCPUs (AMD EPYC, Intel Xeon).", "search for the step's paths with the learned potential PET-MAD and D3(BJ), 2 runs (148 to 161 atoms): 3,570 to 5,200 s each on 16 vCPUs (AMD EPYC).", "r²SCAN+rVV10 relaxation of a molecule in our DFT code, with the learned potential PET-MAD choosing the steps, 2 runs (4 atoms): 12 to 22 s each on 8 vCPUs (AMD EPYC).", "r²SCAN+rVV10 single point of a molecule in our DFT code, with a search for lower electronic states (4 atoms): 16 s on 8 vCPUs (AMD EPYC).", "r²SCAN+rVV10 search for saddles and their ends in our DFT code, with the learned potential PET-MAD choosing the steps (148 atoms): 3,006 s on 16 vCPUs (AMD EPYC).", "rev-vdW-DF2 single point of a molecule in our DFT code, with a search for lower electronic states (4 atoms): 9 s on 8 vCPUs (AMD EPYC).", "RPBE single point of a molecule in our DFT code, with a search for lower electronic states (4 atoms): 6 s on 8 vCPUs (AMD EPYC).", "HSE06-D3(BJ) single point of a molecule in our DFT code, with a search for lower electronic states (4 atoms): 10 s on 8 vCPUs (AMD EPYC).", "rev-vdW-DF2 single point in our DFT code, with a search for lower electronic states (144 atoms): 137 s on 16 vCPUs (AMD EPYC).", "RPBE single point in our DFT code, with a search for lower electronic states (144 atoms): 101 s on 16 vCPUs (AMD EPYC).", "HSE06-D3(BJ) single point in our DFT code, with a search for lower electronic states (144 atoms): 21 s on one H200.", "rev-vdW-DF2 single points on 3 structures in our DFT code, with a search for lower electronic states (148 atoms): 438 s on 16 vCPUs (AMD EPYC).", "RPBE single points on 3 structures in our DFT code, with a search for lower electronic states (148 atoms): 309 s on 16 vCPUs (AMD EPYC).", "HSE06-D3(BJ) single points on 3 structures in our DFT code, with a search for lower electronic states (148 atoms): 55 s on one H200.", "r²SCAN+rVV10 force constants by finite differences in our DFT code, 4 runs (144 to 148 atoms): 1,314 to 2,462 s each on 16 vCPUs (AMD EPYC).", "r²SCAN+rVV10 force constants by finite differences in our DFT code (4 atoms): 36 s on 8 vCPUs (AMD EPYC)."]}